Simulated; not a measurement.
{"formula": "MgGa2O4", "space_group": "Fd-3m", "property": "relaxed structure and formation energy", "method": {"name": "r²SCAN", "program": "dft", "known_error": "On oxides and halides in our tests, it missed measured formation enthalpies by 0.07 eV per atom and volumes by 1% on average. Its competing phases and elements may have used any of our builds. Put on one zero, their energies agreed within 0.13 meV per atom in nine of ten, but about one magnetic run in fifty ended in another state."}, "notes": ["A learned potential took the relaxation's first steps, and DFT finished it. No distortion of lower symmetry was looked for, except any that an order of spins or orbitals brings, so the crystal may be unstable against one.", "The hull is built from a list of measured and predicted phases of these elements, in the same method. Most of those were relaxed by a learned potential and then loosely by DFT, which in a few left the potential's cell as it was.", "The formation energy is relative to hcp Mg, α-Ga and O₂ molecules.", "The relaxed crystal is itself among the listed phases, one from the Materials Project.", "The gap in r²SCAN is typically 20 to 30% too narrow, by our tests."], "structure": {"origin_choice": 2, "cell": {"a": 8.339}, "sites": [["Mg", "8a", 0.125, 0.125, 0.125], ["Ga", "16d", 0.5, 0.5, 0.5], ["O", "32e", 0.2613, 0.2613, 0.2613]], "relaxed_in": "r²SCAN", "before_relaxation": {"source": "a calculated one from the Open Quantum Materials Database", "space_group": "Fd-3m", "origin_choice": 2, "cell": {"a": 8.362}, "sites": [["Mg", "8a", 0.125, 0.125, 0.125], ["Ga", "16d", 0.5, 0.5, 0.5], ["O", "32e", 0.2605, 0.2605, 0.2605]]}}, "values": {"formation_energy_eV_per_atom": -2.373, "energy_above_hull_meV_per_atom": 20, "cohesive_energy_eV_per_atom": 5.05, "band_gap_eV": 4.11, "gap_is_direct": true, "least_direct_gap_eV": 4.11, "density_g_per_cm3": 5.22, "volume_Å3_per_atom": 10.36, "magnetic_order": "none", "dimensions_of_bonding": 3, "is_polar": false, "nearest_neighbours_Å": {"Mg–O": 1.97, "Ga–O": 2.0}, "neighbours": {"Mg": "4 O at 1.97 Å [MgO₄ tetrahedron]", "Ga": "6 O at 2.00 Å [GaO₆ octahedron, angles 84 to 96°]", "O": "1 Mg at 1.97 Å and 3 Ga at 2.00 Å"}, "shortest_distances_of_other_pairs_Å": {"Ga–Ga": 2.95, "Mg–Ga": 3.46, "Mg–Mg": 3.61}, "lowest_mixture_of_other_formulas": [{"formula": "Ga2O3", "space_group": "C2/m", "share_of_atoms": 0.714, "formation_energy_eV_per_atom": -2.087, "structure_is_from": "the Materials Project"}, {"formula": "MgO", "space_group": "Fm-3m", "share_of_atoms": 0.286, "formation_energy_eV_per_atom": -2.973, "structure_is_from": "the Materials Project"}], "energy_above_that_mixture_meV_per_atom": -33}, "measured": ["Measured: density 5.298 g/cm³ (spinel, X-ray density)."], "notes_on_the_results": {"notes": ["Through its 4 O, Mg shares corners with 12 Ga. Through its 6 O, Ga shares edges with 6 Ga, and corners with 6 Mg.", "The crystal lies 20 meV per atom above another structure of this formula, one from OQMD in space group P4_122. That structure has a formation energy of −2.393 eV per atom and 10.1 Å³ per atom, and is listed with 28 atoms in its primitive cell. On its own mesh of k-points, that structure's gap is 3.7 eV in r²SCAN.", "No moments survive from a start with parallel spins.", "The band gap is direct, at Γ."]}, "run_times": {"relaxation_and_ground_state": ["The learned potential PET-MAD, first guess at the structure, which DFT may not use (14 atoms): 17 s on 4 vCPUs (AMD EPYC).", "r²SCAN single point, 2 runs (14 atoms): 6 s (7×7×7 k-mesh) and 8 s (4×4×4 k-mesh, spin-polarised) on 4 vCPUs (AMD EPYC).", "r²SCAN relaxation (14 atoms, 4×4×4 k-mesh, 5 steps): 8 s on 4 vCPUs (AMD EPYC).", "r²SCAN single point with band energies, 2 runs (14 atoms, 4×4×4 k-mesh): 5 s (bands at 2 k-points) and 6 s (bands at 32 k-points) on 4 vCPUs (AMD EPYC).", "Together these used 3.3 vCPU-minutes."]}}